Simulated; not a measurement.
{"formula": "Bi2(SO4)(TeO3)2", "space_group": "C2/c", "property": "electric field gradients and quadrupole couplings", "method": {"name": "r²SCAN", "program": "dft", "known_error": "In our tests on 74 crystals, 83 quadrupole couplings of various elements lay typically 10% from the measured ones, and within 25% four times in five, though small ones can be far off."}, "notes": ["The gradients are for atoms at rest. Vzz is the tensor's principal value of largest size. A coupling is the size of eQVzz/h, for the isotope's tabulated quadrupole moment Q (Stone, IAEA, INDC(NDS)-0833, 2021, and for Bi arXiv:2503.19488). A site's number counts its element's sites in the structure's order. The gradients are calculated with harder PAW data than usual, which can change the gradients at elements other than Bi by about a tenth.", "Spin–orbit coupling is left out, which can move the gradients at and beside Bi and Te. In our tests it moved some heavy elements' by next to nothing, and Bi's in Bi₂Se₃ by over half.", "The remaining notes are on the crystal's structure and ground state.", "With spin–orbit coupling a gap in r²SCAN is usually too narrow, so it needn't be nearer the real one than the gap without."], "structure": {"cell": {"a": 15.829, "b": 7.563, "c": 8.117, "beta": 112.79}, "sites": [["Bi", "8f", 0.1814, 0.1479, 0.1436], ["Te", "8f", 0.1139, 0.4263, 0.4647], ["S", "4e", 0, 0.8979, 0.25], ["O", "8f", 0.0128, 0.214, 0.9083], ["O", "8f", 0.0833, 0.0093, 0.2988], ["O", "8f", 0.1244, 0.3703, 0.2461], ["O", "8f", 0.1957, 0.2665, 0.6218], ["O", "8f", 0.2013, 0.3879, 0.0056]], "relaxed_in": "r²SCAN", "starting_structure": "a calculated one from the Materials Cloud three-dimensional crystals database, as copied in the data set Massive Atomic Diversity"}, "values": {"sites": {"Bi": {"Vzz_1e21_V_per_m2": -36.7, "asymmetry": 0.28, "Vzz_axis": "at 39° to its shortest bond (to O)", "isotope": "209Bi", "quadrupole_coupling_size_MHz": 375, "highest_NQR_line_MHz": 62.0}, "Te": {"Vzz_1e21_V_per_m2": -49.6, "asymmetry": 0.18}, "S": {"Vzz_1e21_V_per_m2": -0.61, "asymmetry": 0.03, "isotope": "33S", "quadrupole_coupling_size_MHz": 1.02, "highest_NQR_line_MHz": 0.508}, "O1": {"Vzz_1e21_V_per_m2": 12.8, "asymmetry": 0.1, "isotope": "17O", "quadrupole_coupling_size_MHz": 7.94, "highest_NQR_line_MHz": 2.38}, "O2": {"Vzz_1e21_V_per_m2": 13.4, "asymmetry": 0.1, "isotope": "17O", "quadrupole_coupling_size_MHz": 8.27, "highest_NQR_line_MHz": 2.48}, "O3": {"Vzz_1e21_V_per_m2": 10.7, "asymmetry": 0.71, "isotope": "17O", "quadrupole_coupling_size_MHz": 6.63, "highest_NQR_line_MHz": 1.84}, "O4": {"Vzz_1e21_V_per_m2": 11.1, "asymmetry": 0.65, "isotope": "17O", "quadrupole_coupling_size_MHz": 6.89, "highest_NQR_line_MHz": 1.93}, "O5": {"Vzz_1e21_V_per_m2": 9.43, "asymmetry": 0.79, "isotope": "17O", "quadrupole_coupling_size_MHz": 5.83, "highest_NQR_line_MHz": 1.6}}}, "ground_state": {"method": "r²SCAN", "program": "dft", "energy_above_hull_meV_per_atom": 0, "magnetic_order": "none"}, "notes_on_the_results": {"notes": ["By Löwdin's projections, Bi's p orbital along the axis of Vzz holds 0.57 electrons, and the two across it 0.47 each on average. These counts move charge from anions to cations, so they compare only between sites with like neighbours, and to about 0.03 electron. In our tests an imbalance of under 0.2 electron followed the gradient poorly.", "The remaining notes are on the crystal's structure and ground state.", "Without spin–orbit coupling, a wide gap in r²SCAN of an oxide of Bi is typically within about 10% of the measured edge of absorption."]}, "run_times": {"this_property": ["r²SCAN single point with electric field gradients (30 atoms, 96 k-points, 800 eV cutoff): 40 s on 16 vCPUs (AMD EPYC).", "r²SCAN single point (30 atoms, 96 k-points): 22 s on 16 vCPUs (AMD EPYC).", "Together these used 17 vCPU-minutes."]}}